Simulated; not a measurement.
{"step": "CH3CH(CH3)NCHCNC(CH2)CH2* → CH3CH(CH2)NCHCNC(CH2)CH2* + H*", "face": "Ni(111)", "about": "Part of a network of reactions for the thermal atomic layer deposition of Ni on itself. The slab was cut from the crystal at rev-vdW-DF2's lattice (a = 3.497 Å), and is 6.1 Å thick, with its lowest 50% of atoms held. It's a magnet in rev-vdW-DF2, with up to 0.7 μB on an atom, and the learned potentials that proposed its structures take no spin. In rev-vdW-DF2's tests of this slab with Cl, CO and an adatom, a finer k-mesh than the energies' moved an energy of adsorption by up to 0.01 eV (0.8%), a wider cell (where the site was the same) by 0.007 eV (0.4%), and more held layers by 0.01 eV (0.6%), where the percentages are of those energies' mean size. r²SCAN+rVV10 makes the clean slab a stronger magnet than rev-vdW-DF2 does (0.81 μB an atom against 0.65), and can stand apart on it: counted from CH₄ and H₂, it puts a C atom 0.48 eV higher, against at most 0.13 on the pure metals without spin.", "method": "Plane-wave PAW DFT in our DFT code. rev-vdW-DF2 made the structures and vibrations, from starts that learned potentials proposed, and r²SCAN+rVV10, optB88-vdW and RPBE are single points on those structures. optB88-vdW is close kin to rev-vdW-DF2, so their agreement shows little, and RPBE has no dispersion, so it binds large fragments too weakly. A star marks what is adsorbed. Each fragment is alone in its cell on a clean face, where a film that grows is crowded and rough. Energies are electronic, with no zero-point energy unless they say so. The slab is Ni100, with its lowest 50 atoms held, in a cell of 1.32 nm² by 25 Å, with a dipole correction. Its k-mesh is 2×2 shifted for structures and 2×2 shifted for energies, which are extrapolated from a Gaussian smearing of 0.2 eV. Each energy had a search for lower electronic states. rev-vdW-DF2's also tested for a magnet, and the other methods have spin only where it found one. Wavenumbers are with the slab held still, so by the reduced mass the stretch of a bond to one of its atoms is too low, by up to about half where that atom is much the lighter. Reactants and products are each at their lowest found, and apart, from runs that aren't among those timed here. Atoms count as bonded within 1.22 times the sum of their covalent radii plus 0.1 Å, and hollows of different stacking aren't told apart.", "search": "The learned potential PET-MAD began 18 scans and 40 guesses with the bonds half made, and refined the lowest, which it also tried at 24 other places. Another learned potential climbed from 32 copies of the lowest tops. DFT tried 3 of the lowest paths, and a lower one may exist. Moves between sites and conformers are taken to be faster than the step. One calculator jumped between all these structures, which is the likely cause of any warning on its trajectory's energy.", "known_errors": ["Against 15 barriers of small molecules on Ru, Rh, Ir and NiAl, derived from measurements (three are those of functionals that match molecular beams, one of them RPBE), the mean absolute error was 0.41 eV (46% of the mean size) in rev-vdW-DF2, 0.50 (55%) in r²SCAN+rVV10, 0.35 (39%) in optB88-vdW and 0.16 (18%) in RPBE. On average rev-vdW-DF2 put the 7 from the gas 0.56 eV (77%) too low, the 5 splittings on the surface 0.29 eV (31%) too low and the 3 recombinations 0.28 eV (22%) too high. In rev-vdW-DF2, 29 differences between them of over 0.2 eV (0.87 on average) were 58% off, and 86% had the right sign. So rev-vdW-DF2 missed our pass mark (0.2 eV and 25%, with differences under 50% off and 85% right in sign). RPBE met it. Trends between faces are barely tested. No measured case had a halogen, a precursor or a large ligand, or was on Mo or a silicide.", "A random 162 steps were searched again on PET-MAD alone, about three times as hard and from another seed. In rev-vdW-DF2 its top was over 0.1 eV lower (about 14% of a typical barrier) in 24, and that much higher in 11. Only 10 of the lower ones were converged saddles that lead to the products, and those were at most 0.5 eV lower.", "As a test of the program alone, VASP made r²SCAN+rVV10 single points on the same structures for 1099 steps of smaller fragments without spin. Its barriers differed from our DFT code's by a mean 0.004 eV (0.6% of their mean size), and by at most 0.03."], "outcome": "The top is a saddle that was converged on DFT's forces, with a negative curvature along its mode. DFT relaxations from its two sides gave the structures before and after it. Those could stop at 0.05 eV/Å, so either may be a shelf and no true minimum.", "top_above_the_reactants_eV": {"rev-vdW-DF2": 0.79, "r²SCAN+rVV10": 0.78, "optB88-vdW": 0.89, "RPBE": 1.08, "range": "0.30 eV, 34% of their mean size (0.11 eV without RPBE)"}, "reaction_energy_eV": {"rev-vdW-DF2": 0.15, "r²SCAN+rVV10": 0.02, "optB88-vdW": 0.26, "RPBE": 0.53, "range": "0.51 eV, 212% of their mean size (0.24 eV without RPBE)", "signs": "too near zero to tell"}, "rates": {"about": "By transition-state theory, at kT/h over the highest in free energy of the top and the two sides, with no tunnelling, diffusion or count of equivalent paths. Where two fragments meet, a constant is per site, and is to be multiplied by both coverages. The adsorbate's atoms vibrate harmonically on a rigid slab, with imaginary modes and those under 50 cm⁻¹ raised to that, which understates the entropy of what is loosely bound.", "°C": [200, 300, 400], "forward": {"rev-vdW-DF2_zero_point_change_to_the_top_eV": -0.18, "rev-vdW-DF2_prefactor_over_the_top_at_300_°C_per_s": "2.3e+12", "log10_rate_constant_per_s": {"rev-vdW-DF2": [5.8, 6.9, 7.8], "r²SCAN+rVV10": [5.9, 7.0, 7.9], "optB88-vdW": [4.7, 6.1, 7.1], "RPBE": [2.7, 4.4, 5.6], "range": [3.2, 2.6, 2.3], "range_without_RPBE": [1.2, 0.9, 0.8]}}, "backward": {"rev-vdW-DF2_zero_point_change_to_the_top_eV": -0.01, "rev-vdW-DF2_prefactor_over_the_top_at_300_°C_per_s": "1.3e+13", "log10_rate_constant_per_s": {"rev-vdW-DF2": [6.3, 7.6, 8.4], "r²SCAN+rVV10": [5.1, 6.5, 7.6], "optB88-vdW": [6.5, 7.7, 8.6], "RPBE": [7.3, 8.4, 9.2], "range": [2.2, 1.9, 1.6], "range_without_RPBE": [1.4, 1.2, 1.0]}}}, "in_rev-vdW-DF2": {"apart": {"CH3CH(CH3)NCHCNC(CH2)CH2*": "C to 1 Ni (×4); N to 1 Ni; C to 3 Ni; N to 2 Ni", "CH3CH(CH2)NCHCNC(CH2)CH2*": "C to 1 Ni (×4); N to 1 Ni; C to 3 Ni; N to 2 Ni; C to 2 Ni", "H*": "H to 3 Ni"}, "along_the_path": {"before": {"eV_against_the_top_on_the_structures_mesh": -0.71, "parting_C15–H17_Å": 1.1, "bonded": "C to 1 Ni (×4); N to 1 Ni; C to 3 Ni; N to 2 Ni"}, "top": {"eV_against_the_top_on_the_structures_mesh": 0.0, "parting_C15–H17_Å": 1.59, "bonded": "C to 1 Ni (×5); N to 1 Ni; C to 3 Ni; N to 2 Ni; H to 2 Ni"}, "after": {"eV_against_the_top_on_the_structures_mesh": -0.39, "parting_C15–H17_Å": 2.59, "bonded": "C to 1 Ni (×4); N to 1 Ni; C to 3 Ni; N to 2 Ni; C to 2 Ni; H to 3 Ni"}}, "at_the_top": {"bonds_to_the_slab_Å": {"C1–Ni(s)": [2.0], "C4–Ni(s)": [2.28], "C5–Ni(s)": [1.99], "N8–Ni(s)": [1.97], "C9–Ni(s)": [1.9, 2.06, 2.3], "C10–Ni(s)": [2.04], "N12–Ni(s)": [1.91, 2.03], "C15–Ni(s)": [2.07], "H17–Ni(s)": [1.57, 1.74]}, "own_bonds_Å": {"C1–C4": 1.44, "C4–C5": 1.46, "C4–N8": 1.39, "N8–C9": 1.39, "C9–C10": 1.45, "C10–N12": 1.4, "N12–C13": 1.49, "C13–C15": 1.52, "C13–C19": 1.53}, "bader_charge_e": -1.1, "bader_charges_e": {"C1": -0.14, "C4": 0.35, "C5": -0.13, "N8": -1.04, "C9": 0.16, "C10": 0.28, "N12": -1.0, "C13": 0.33, "C15": -0.15, "C19": 0.02}, "work_function_eV": {"clean": 5.34, "with_it": 4.37}, "d_band_centre_of_the_bonded_atoms_when_clean_eV": -1.46, "moment_of_the_cell_μB": {"clean": 64.57, "with_it": 61.03}, "largest_move_of_a_slab_atom_Å": 0.17, "wavenumbers_cm-1": "730i 77 87 102 128 170 202 239 253 318 321 327 346 363 394 409 428 443 477 512 541 554 577 606 660 710 750 817 837 856 879 921 926 955 968 977 1000 1068 1085 1100 1121 1157 1181 1258 1271 1279 1287 1327 1349 1385 1402 1413 1433 1439 1535 2884 2912 2938 2979 2980 2999 3002 3009 3016 3055 3078", "structure_Å": "C1 0.00 0.00 2.08; H2 -0.93 -0.38 2.51; H3 0.89 -0.55 2.39; C4 0.12 1.44 2.00; C5 -1.06 2.29 2.08; H6 -0.86 3.30 2.46; H7 -1.94 1.82 2.55; N8 1.34 2.09 1.93; C9 2.49 1.46 1.46; C10 3.76 1.96 1.92; H11 3.79 2.69 2.74; N12 4.96 1.31 1.59; C13 5.90 1.05 2.71; H14 6.19 2.03 3.14; C15 7.13 0.32 2.21; H16 8.02 0.55 2.81; H17 7.63 1.39 1.14; H18 6.99 -0.77 2.21; C19 5.19 0.21 3.79; H20 4.83 -0.73 3.35; H21 5.89 -0.02 4.60; H22 4.33 0.75 4.22; Ni(s) -0.20 0.22 0.10; Ni(s) -1.46 2.44 0.14; Ni(s) 1.02 2.51 0.02; Ni(s) 2.32 0.23 0.03; Ni(s) 3.46 2.53 -0.01; Ni(s) 4.78 0.19 0.05; Ni(s) 5.88 2.40 0.15; Ni(s) 7.27 0.24 0.14; Ni(s) 8.43 2.44 0.00"}}, "notes": ["Whatever has over nine atoms other than H is in a wider cell than the rest. Each energy is taken against its own cell's clean slab."], "doubts": ["Some of these results are doubtful; see the notes after them."], "notes_on_the_results": {"doubts": ["CH3CH(CH3)NCHCNC(CH2)CH2* changes the cell's moment by -3.0 μB in rev-vdW-DF2, but by -0.7 in r²SCAN+rVV10, so their magnetic states may differ.", "CH3CH(CH2)NCHCNC(CH2)CH2* changes the cell's moment by -3.2 μB in rev-vdW-DF2, but by -1.1 in r²SCAN+rVV10, so their magnetic states may differ.", "The top changes the cell's moment by -3.5 μB in rev-vdW-DF2, but by -1.3 in r²SCAN+rVV10, so their magnetic states may differ."]}, "run_times": ["a search for a fragment's poses with the learned potential PET-MAD (122 atoms): 2,271 s on 16 vCPUs (Intel Xeon).", "a search for a step's saddles with the learned potential PET-MAD (122 atoms): 2,020 s on 16 vCPUs (AMD EPYC).", "rev-vdW-DF2 search for a saddle and its ends in our DFT code, with the learned potential PET-MAD choosing the steps (122 atoms): 5,083 s on 16 vCPUs (Intel Xeon).", "rev-vdW-DF2 relaxation of a slab in our DFT code (100 atoms): 535 s on 16 vCPUs (Intel Xeon).", "rev-vdW-DF2 single point on a slab in our DFT code, with a search for lower electronic states, 3 runs (100 to 122 atoms): 339 to 577 s each on 16 vCPUs (AMD EPYC, Intel Xeon).", "r²SCAN+rVV10 single point on a slab in our DFT code, with a search for lower electronic states, 2 runs (100 to 122 atoms): 732 to 2,199 s each on 16 vCPUs (Intel Xeon).", "optB88-vdW single point on a slab in our DFT code, with a search for lower electronic states, 2 runs (100 to 122 atoms): 371 to 526 s each on 16 vCPUs (AMD EPYC, Intel Xeon).", "RPBE single point on a slab in our DFT code, with a search for lower electronic states, 2 runs (100 to 122 atoms): 222 to 389 s each on 16 vCPUs (AMD EPYC, Intel Xeon).", "searches for saddles and their ends with a learned potential, and not DFT (122 atoms): 24 s on one shared H100.", "rev-vdW-DF2 force constants of an adsorbate by finite differences in our DFT code, 4 runs (122 atoms): 2,530 to 6,206 s each on 16 vCPUs (AMD EPYC, Intel Xeon)."]}